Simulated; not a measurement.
{"formula": "Ba2ZnF8", "space_group": "C2/m", "property": "effective masses", "method": {"name": "r²SCAN without spin–orbit coupling or phonons, as the bare bands' conductivity masses, averaged over each edge's carriers at 300 K", "program": "The DFT code and BoltzTraP2 26.3.1"}, "notes": ["A carrier's mass is the harmonic mean over directions.", "The distance to the next band is the least at one k-point, among the states within 0.1 eV of the edge.", "The moments are held in their order, which a real crystal may have lost at 300 K. Another order, even of nearly the same energy, can halve or double a heavy mass.", "Values are capped at 50 mₑ. A heavier mass is only rough, and the interpolation's noise can make it far too light.", "The remaining notes are on the crystal's structure and ground state.", "Where the moments lie on non-metals, the gap in r²SCAN can be far narrower than a hybrid functional's.", "r²SCAN can choose the wrong magnetic order, or give one to a crystal that really has none."], "caution": "Some of these results are doubtful; see the notes after them.", "structure": {"cell": {"a": 14.852, "b": 4.562, "c": 5.09, "beta": 110.14}, "sites": [["Ba", "4i", 0.3334, 0, 0.3263], ["Zn", "2a", 0, 0, 0], ["F", "4i", 0.0803, 0, 0.3698], ["F", "4i", 0.1126, 0, 0.9168], ["F", "4i", 0.2698, 0, 0.757], ["F", "4i", 0.4979, 0, 0.1854]], "relaxed_in": "r²SCAN", "starting_structure": "a calculated one from the Alexandria database"}, "values": {"electron_mass_mₑ": 20, "electron_masses_by_direction_mₑ": {"at 14° from c": 9.8, "at 14° from the normal to the bc plane": 26, "along b": "over 50"}, "electron_density_of_states_mass_mₑ": 10, "effective_density_of_conduction_states_at_300_K_per_cm3": 8.4e+20, "distance_to_the_next_conduction_band_of_its_spin_eV": 0.53, "hole_mass_mₑ": 9.6, "hole_masses_by_direction_mₑ": {"at 5° from c": 4.8, "at 5° from the normal to the bc plane": 13, "along b": 35}, "hole_density_of_states_mass_mₑ": 13, "effective_density_of_valence_states_at_300_K_per_cm3": 1.2e+21, "distance_to_the_next_valence_band_of_its_spin_eV": 0.07}, "ground_state": {"method": "r²SCAN", "program": "dft", "energy_above_hull_meV_per_atom": 60, "magnetic_order": "antiferromagnetic"}, "notes_on_the_results": {"notes": ["Electrons: 9.84 mₑ at 14° from c, 26.2 at 14° from the normal to the bc plane and 110 along b, with a harmonic mean of 20.1. Their density-of-states mass, with all bands and valleys, is 10.4 mₑ. At the edge's own wavevector, the next band of its spin lies 0.62 eV higher. Among the states within 0.1 eV of the edge, that vertical distance falls to about 0.53 eV.", "HSE06 puts a band edge in another valley, so the masses may differ from these.", "The gap of these bands, 0.76 eV, is well under HSE06's, 1.99, so their edges may be other states than the real ones, or have other shapes.", "The magnetic cell is twice as large as the crystal's primitive cell. That folds the bands, so the next band can be the same one, brought from another wavevector."], "on_the_method": {"known_error": "We have no test on magnets or on bands as narrow as its electrons' and holes', whose masses depend strongly on the functional, and whose real carriers often hop as small polarons."}}, "run_times": {"this_property": ["r²SCAN single point with band energies, 6 runs (22 atoms, 120 k-points, spin-polarised): from 16 s (bands at 1 k-point) to 68 s (bands at 320 k-points) on 16 vCPUs (AMD EPYC), summing to 4.2 min.", "BoltzTraP2, band interpolation and Boltzmann transport (22 atoms, 24 bands, 321 irreducible k-points): 14 s on 4 vCPUs (AMD EPYC).", "Together these used 68 vCPU-minutes."]}}